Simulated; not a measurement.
{"formula": "CuAu4Si", "space_group": "P4/mmm", "property": "plasma frequency and Fermi velocity", "method": {"name": "r²SCAN", "program": "The DFT code and BoltzTraP2 26.3.1", "known_error": "In our tests on 28 metals, its plasma frequencies missed the measured ones by 13% in the median and were mostly too high, most of all in the magnets Fe and FeSn, at 1.7 and 2.6 times the measured."}, "notes": ["BoltzTraP2 interpolated the bands from 2992 irreducible k-points. The sums over the Fermi surface are at 300 K, without spin–orbit coupling. The plasma frequency is Drude's, unscreened. All electrons are taken to have one mean free path λ, which isn't calculated. Correlations that make electrons heavier are left out."], "structure": {"cell": {"a": 4.227, "c": 5.928}, "sites": [["Cu", "1a", 0, 0, 0], ["Au", "4i", 0, 0.5, 0.2537], ["Si", "1d", 0.5, 0.5, 0.5]], "relaxed_in": "r²SCAN", "starting_structure": "a calculated one from the Alexandria database"}, "values": {"plasma_frequency_eV": 7.42, "rms_fermi_velocity_1e5_m_per_s": 10.2, "resistivity_times_mean_free_path_1e-16_ohm_m2": 9.49, "lowest_plasma_frequency_eV": 6.81, "highest_plasma_frequency_eV": 7.71, "resistivity_times_mean_free_path_along_best_axis_1e-16_ohm_m2": 8.94, "resistivity_times_mean_free_path_along_worst_axis_1e-16_ohm_m2": 10.8}, "ground_state": {"method": "r²SCAN", "program": "dft", "energy_above_hull_meV_per_atom": 98, "magnetic_order": "none"}, "notes_on_the_results": {"notes": ["The plasma frequency is 7.71 eV in the ab plane and 6.81 along c, with a root mean square of 7.42. On their own k-mesh, these sums have 0.36 states per eV and atom at the Fermi level.", "The resistivity times λ is 8.94 × 10⁻¹⁶ Ω m² in the ab plane and 10.8 along c, with a harmonic mean of 9.49."]}, "run_times": {"this_property": ["r²SCAN single point with band energies, 6 runs (6 atoms, 400 k-points): from 17 s (bands at 84 k-points) to 30 s (bands at 320 k-points) on 4 vCPUs (Intel Xeon), summing to 2.3 min.", "r²SCAN single point with band energies, 4 runs (6 atoms, 400 k-points): from 8 s (bands at 468 k-points) to 20 s (bands at 1,496 k-points) on 16 vCPUs (Intel Xeon), summing to 61 s.", "BoltzTraP2, band interpolation and Boltzmann transport, 5 runs (6 atoms, 6 bands): from 12 s (468 irreducible k-points) to 77 s (2,992 irreducible k-points) on 4 vCPUs (Intel Xeon), summing to 2.2 min.", "Together these used 34 vCPU-minutes."]}}